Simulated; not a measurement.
{"formula": "SrCdBiI", "space_group": "R-3m", "property": "effective masses", "method": {"name": "r²SCAN+rVV10 without spin–orbit coupling or phonons, as the bare bands' conductivity masses, averaged over each edge's carriers at 300 K", "program": "The DFT code and BoltzTraP2 26.3.1", "known_error": "In our tests on two lead chalcogenides, of whose gaps spin–orbit coupling takes much, masses without it were about four times the measured ones or more."}, "notes": ["A carrier's mass is the harmonic mean over directions.", "The distance to the next band is the least at one k-point, among the states within 0.1 eV of the edge.", "Spin–orbit coupling splits a degenerate valence top, and can make the holes' density-of-states mass lighter.", "Coordinates of k are in the reciprocal axes of the conventional cell.", "The remaining notes are on the crystal's structure and ground state.", "Without spin–orbit coupling, the gap in r²SCAN+rVV10 of a compound of Pb, Bi or Po can be far wider than the real one, as it is in PbTe and Bi₂Te₃.", "With spin–orbit coupling a gap in r²SCAN+rVV10 is usually too narrow, so it needn't be nearer the real one than the gap without."], "caution": "Some of these results are doubtful; see the notes after them.", "values": {"electron_mass_mₑ": 0.08, "electron_masses_by_direction_mₑ": {"in the ab plane": 0.053, "along c": 5.8}, "electron_density_of_states_mass_mₑ": 0.19, "effective_density_of_conduction_states_at_300_K_per_cm3": 2.1e+18, "conduction_bottom_at": "zone-boundary point k = (0, 0, 1.5)", "distance_to_the_next_conduction_band_eV": 0.72, "hole_mass_mₑ": 0.65, "hole_masses_by_direction_mₑ": {"in the ab plane": 0.43, "along c": 39}, "hole_density_of_states_mass_mₑ": 1.5, "effective_density_of_valence_states_at_300_K_per_cm3": 4.8e+19, "valence_top_at": "Γ", "distance_to_the_next_valence_band_eV": 0.0}, "structure": {"cell": {"a": 4.809, "c": 44.414}, "sites": [["Sr", "6c", 0, 0, 0.09], ["Cd", "6c", 0, 0, 0.3107], ["Bi", "6c", 0, 0, 0.3788], ["I", "6c", 0, 0, 0.2038]], "relaxed_in": "r²SCAN+rVV10", "starting_structure": "a calculated one from the Alexandria database"}, "ground_state": {"method": "r²SCAN+rVV10", "program": "dft", "energy_above_hull_meV_per_atom": 13, "magnetic_order": "none"}, "notes_on_the_results": {"notes": ["Spin–orbit coupling, which is left out, takes much of HSE06's gap, so the real masses may be far from these, and even several times lighter.", "Two bands meet at the valence top, to within 5 meV.", "With spin–orbit coupling HSE06 leaves little or no gap, so the real crystal may be a semimetal without these band edges."]}, "run_times": {"this_property": ["r²SCAN+rVV10 single point with band energies (8 atoms, 100 k-points, bands at 24 k-points): 25 s on 4 vCPUs (Intel Xeon).", "r²SCAN+rVV10 single point with band energies, 5 runs (8 atoms, 100 k-points): from 7 s (bands at 135 k-points) to 31 s (bands at 108 k-points) on 16 vCPUs, summing to 89 s.", "BoltzTraP2, band interpolation and Boltzmann transport (8 atoms, 3 bands, 303 irreducible k-points): 9 s on 4 vCPUs (AMD EPYC).", "Together these used 26 vCPU-minutes."]}}